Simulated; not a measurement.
{"formula": "YPTeS3", "space_group": "P-1", "property": "band gap", "method": {"name": "HSE06, without phonons or spin–orbit coupling, but for the values that name the coupling", "program": "dft", "known_error": "In our tests on 150 semiconductors to which it gave 1 to 4 eV, HSE06 missed the measured gap by 0.3 eV on average, and was up to about 1 eV too narrow in ionic ones."}, "notes": ["HSE06's band edges were sought on its k-mesh, at points where the ground state's bands lie at or near their edges, and where its own levels pointed to a narrower gap. So a place that symmetry doesn't fix is usually taken from those bands, and is only rough.", "The change that spin–orbit coupling makes to the gap is from HSE06 made self-consistent with it.", "Coordinates of k are in the reciprocal axes of the conventional cell."], "structure": {"cell": {"a": 6.617, "b": 6.625, "c": 7.436, "alpha": 87.25, "beta": 86.16, "gamma": 80.77}, "sites": [["Y", "2i", 0.2035, 0.2022, 0.0548], ["P", "2i", 0.305, 0.7577, 0.8054], ["Te", "2i", 0.3974, 0.2755, 0.3997], ["S", "2i", 0.0886, 0.0142, 0.7557], ["S", "2i", 0.1291, 0.5269, 0.7919], ["S", "2i", 0.3881, 0.7768, 0.067]], "relaxed_in": "r²SCAN+rVV10", "starting_structure": "a calculated one from the Open Quantum Materials Database"}, "values": {"band_gap_eV": 1.57, "gap_type": "indirect", "valence_top_at": "zone-boundary point k = (0.5, 0, 0.5)", "conduction_bottom_at": "near k = (0.08, 0.01, 0.32)", "least_direct_gap_eV": 1.68, "least_direct_gap_at": "near k = (0.17, −0.03, 0.42)", "band_gap_with_spin_orbit_eV": 1.55, "least_direct_gap_with_spin_orbit_eV": 1.67}, "ground_state": {"method": "r²SCAN+rVV10", "program": "dft", "energy_above_hull_meV_per_atom": 104, "band_gap_eV": 1.07, "band_gap_with_spin_orbit_eV": 1.06, "magnetic_order": "none"}, "run_times": {"this_property": ["HSE06 single point with band energies (12 atoms, 48 k-points, bands at 7 k-points): 19 s on 32 vCPUs (AMD EPYC).", "HSE06 single point with band energies (12 atoms, 18 k-points, bands at 3 k-points): 13 s on 16 vCPUs (AMD EPYC).", "HSE06+SOC single point with band energies (12 atoms, 18 k-points, bands at 3 k-points): 83 s on 16 vCPUs (AMD EPYC).", "Together these used 36 vCPU-minutes."]}}